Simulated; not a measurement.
{"formula": "CaP4O11", "space_group": "Cmce", "property": "point defect", "of": {"defect": "Mn on Ca's site"}, "method": {"name": "r²SCAN supercell at one k-point, searched from several starting structures in PBEsol, corrected for its size, and set against HSE06's band edges", "program": "VASP 6.6.1, with our DFT code for the band edges and the permittivity, and pydefect 0.10.1 for the correction", "known_error": "Twenty-nine levels of Ti to Cu, nearly all in tetrahedral semiconductors, were 0.2 eV from measured ones on average, but both in gaps of over 3.5 eV were 0.8 too high; formation energies were 0.5 eV off for Schottky and Frenkel pairs, nearly all in halides, and a like calculation of neutral oxygen vacancies was 0.8 eV off."}, "notes": ["Charges from +3 to −3 were calculated, in a supercell of 128 atoms whose images lie 12.2 Å apart. There, at one mean-value k-point, away from Γ, VASP relaxed 46 defect structures with PBEsol, and then, with r²SCAN, the best at each charge that the defect held. A relaxation stops, often at its first step in the second functional, once it is predicted to gain under 4 meV more in the first or 8 meV in the second, and that gain is counted. One that runs out of steps may have up to 50 meV left. The size correction (after Kumagai and Oba) uses a static permittivity of 3.9 to 5.7 by axis.", "Only the nearest neighbours are listed, so longer bonds may be left out.", "The remaining notes are on the crystal's structure and ground state.", "The gap in r²SCAN is typically 20 to 30% too narrow, by our tests."], "caution": "Some of these results are doubtful; see the notes after them.", "structure": {"cell": {"a": 12.715, "b": 12.182, "c": 12.708}, "sites": [["Ca", "8f", 0, 0.2335, 0.0281], ["P", "8d", 0.1792, 0, 0], ["P", "8f", 0, 0.094, 0.2876], ["P", "16g", 0.1736, 0.0619, 0.6622], ["O", "8e", 0.25, 0.3905, 0.25], ["O", "8f", 0, 0.1339, 0.3969], ["O", "8f", 0, 0.1667, 0.1958], ["O", "16g", 0.0979, 0.0096, 0.2697], ["O", "16g", 0.1251, 0.1047, 0.9788], ["O", "16g", 0.1266, 0.1502, 0.601], ["O", "16g", 0.2386, 0.0238, 0.403]], "relaxed_in": "r²SCAN", "starting_structure": "a calculated one from the Materials Project"}, "values": {"stable_charges": null, "transition_levels": null, "formation_energy_with_fermi_level_at_valence_band_top_eV": null, "formation_energy_with_fermi_level_in_mid_gap_eV": null}, "ground_state": {"method": "r²SCAN", "program": "our DFT code", "energy_above_hull_meV_per_atom": 0, "magnetic_order": "none"}, "notes_on_the_results": {"notes": ["The band edges are HSE06's, by our DFT code, 7.4 eV apart. Aligned by the mean electrostatic potential, HSE06's valence-band top lies 0.85 eV below r²SCAN's, and its conduction-band bottom 0.32 eV above r²SCAN's, whose gap is 6.23 eV with the supercell's settings. Unless it is said below, a deep level stays put while those edges move, so its depth changes by that edge's shift.", "The defect's levels aren't settled, since at a charge of +3 and +1 a run didn't finish or didn't settle, and at a charge of −3 the whole cell rearranged. Started from the same rearrangement, the perfect supercell gains nothing that matters in PBEsol, so the rearrangement is the defect's own, and reaches too far for this cell.", "The study goes on without counting those runs of the defect, so none of the numbers below is settled. That leaves no calculated state at a charge of +3, though one there may be stable. It may lie far lower, so any formation energy below may be far too high, and any charge beyond those that were calculated is a guess. As the Fermi level rises through the gap, the defect's charge goes from +2 to +1, then 0, then −2. (+2/+1) lies 0.15 eV above the valence-band top and 7.25 eV below the conduction-band bottom. (+1/0) lies 1.93 eV above the valence-band top and 5.48 eV below the conduction-band bottom. (0/−2) lies 5.61 eV above the valence-band top and 1.79 eV below the conduction-band bottom. It takes more than one electron at once (negative U), and there the charge −1 lies 3.28 eV higher.", "At a charge of +2, with three unpaired electrons and 93% of the atoms' spin on one Mn, it has 6 O at 1.82 to 2.01 Å, where Ca had 6 O at 2.28 to 2.34 Å, and lies 0.3 Å off the site. At a charge of +1, with four unpaired electrons and 96% of the atoms' spin on one Mn, it has 6 O at 1.86 to 2.17 Å, where Ca had 6 O at 2.28 to 2.34 Å. At a charge of 0, with five unpaired electrons and 97% of the atoms' spin on one Mn, it has 6 O at 2.11 to 2.27 Å, where Ca had 6 O at 2.28 to 2.34 Å. At a charge of −2, with five unpaired electrons and 97% of the atoms' spin on one Mn, it has 6 O at 2.05 to 2.33 Å, where Ca had 6 O at 2.28 to 2.34 Å, and 3 O atoms have moved 1.0 to 1.1 Å off their sites.", "Formation energy, not settled: −0.04 eV with the Fermi level in mid-gap (−2.12 eV at the valence-band top and −3.63 eV at the conduction-band bottom), under the conditions of growth that favour the defect most, with chemical potentials, counted from the elements at 0 K, of −4.20 eV for Mn and −8.00 eV for Ca, in equilibrium with solid MnP₄O₁₁ from the Materials Project. Where the energy is below zero, the defect would form until it had moved the Fermi level.", "At a charge of +1 the defect can capture an electron from the conduction-band bottom, which frees 5.48 eV. Its luminescence isn't settled, since its levels aren't, so these numbers are only for information. The atoms then move, by 5.1 amu^½ Å in mass-weighted distance, and give 1.55 eV to phonons, so the emission peaks at 3.93 eV. Of that relaxation, 0.36 eV is the correction for the cell's size, mostly for the ions' polarisation beyond it. The motion and its forces are only those within the cell. By the forces that set off that motion, the phonons' mean energy is 87 meV, and so the Huang–Rhys factor is 18. That makes the band 0.86 eV wide at half its height in the cold, and 0.89 eV at 300 K. The two states' parabolas cross 2.5 eV up, which is the classical barrier to capture without light. Any error in HSE06's gap passes into these energies.", "At a charge of +3, +1, −1 and −3 at least one starting structure didn't settle, or rearranged the whole cell, and is left out. Where Mn has a partly filled d or f shell, its levels are less sure, since r²SCAN misplaces such a shell. That near the valence-band top, and at so high a charge, (+2/+1) may not lie in the gap at all, given the error of the correction for the cell's size.", "These further numbers aren't settled. Another state at a charge of −3 isn't counted, since the whole cell rearranged. If it is counted, then by r²SCAN's own states, at +2, +1, 0, −1, −2 and −3, the uncounted state at a charge of −3 misses being stable by 0.12 eV."]}, "run_times": {"this_property": ["Our DFT code, r²SCAN single point (64 atoms, 16 k-points): 17 s on 16 vCPUs (Intel Xeon).", "Our DFT code, HSE06 single point with band energies (64 atoms, 8 k-points, bands at 1 k-point): 4.5 min on 32 vCPUs (Intel Xeon).", "Our DFT code, r²SCAN single point with band energies (64 atoms, 32 k-points, bands at 4 k-points): 11 s on 16 vCPUs (AMD EPYC).", "Our DFT code, r²SCAN DFPT Γ-point phonons, permittivity and Born charges with their ground state (64 atoms, 16 k-points, further k-points of its own for the field's response): 9.6 min on 16 vCPUs (Intel Xeon).", "pydefect, finite-size charge corrections, 41 runs: 2 to 4 s each on 4 vCPUs, summing to 1.7 min.", "Its runs, timed or not, include those on the perfect crystal, and any on an element, but not those behind its hull of competing phases."]}}